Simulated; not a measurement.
{"formula": "SrP3", "space_group": "C2/m", "property": "band gap under pressure", "method": {"name": "r²SCAN, from cells of slightly less and more volume with the shape and atoms relaxed, at 0 K", "program": "dft", "known_error": "In our tests of r²SCAN on nine mostly stiff crystals without moments, the gap's dE/d ln V was on average 1.0 eV from the measured one and its dE/dP 7 meV per GPa, though a soft crystal's error per GPa can be many times that."}, "structure": {"cell": {"a": 11.533, "b": 7.442, "c": 8.612, "beta": 103.82}, "sites": [["Sr", "4i", 0.0423, 0, 0.2401], ["Sr", "4i", 0.2933, 0, 0.7234], ["P", "4i", 0.3275, 0, 0.3396], ["P", "4i", 0.4154, 0, 0.1338], ["P", "8j", 0.0976, 0.263, 0.5235], ["P", "8j", 0.1513, 0.2476, 0.987]], "relaxed_in": "r²SCAN", "starting_structure": "a calculated one from the Materials Project"}, "values": {"gap_slope_with_pressure_meV_per_GPa": -46.2, "gap_slope_with_log_volume_eV": 2.33, "least_direct_gap_slope_with_log_volume_eV": 2.33, "hydrostatic_bulk_modulus_GPa": 50.5}, "ground_state": {"method": "r²SCAN", "program": "dft", "energy_above_hull_meV_per_atom": 0, "band_gap_eV": 0.58, "magnetic_order": "none"}, "notes_on_the_results": {"notes": ["With 2% less and more volume (steps of 0.02 in ln V), and the shape and atoms relaxed, the pressure changes by +1.05 and −0.97 GPa, which is a bulk modulus of 50.5 GPa. Each 1% of volume changes a by 0.40%, b by 0.31% and c by 0.35%, and the angles too.", "The r²SCAN gap changes by −48 meV when squeezed and by +45 meV when stretched, so dE/d ln V is 2.33 eV and dE/dP is −46.2 meV per GPa.", "The gap stays direct, so the least direct gap has nearly the same slope.", "The remaining notes are on the crystal's structure and ground state.", "At its size, the gap in r²SCAN is typically 20 to 40% too narrow, by our tests, and can be under half the real one."]}, "run_times": {"this_property": ["r²SCAN relaxation in a fixed cell, 9 runs (16 atoms, 128 k-points): from 11 s (3 steps) to 24 s (6 steps) on 16 vCPUs (AMD EPYC), summing to 2.6 min.", "r²SCAN single point with band energies, 3 runs (16 atoms, 72 k-points, bands at 42 k-points): 7 to 12 s each on 16 vCPUs (AMD EPYC), summing to 28 s.", "Together these used 49 vCPU-minutes."]}}